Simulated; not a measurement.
{"formula": "Y3MgCo8", "space_group": "R3m", "property": "magnetic ground state among collinear orders", "method": {"name": "r²SCAN", "program": "dft", "known_error": "On metals of V to Ni other than oxides and halides in our tests, it told rightly whether a magnet has a net moment or is an antiferromagnet in 82 of 96, made strong magnets' net moments 14% too large on average, and gave moments to 13 of 22 that have no magnetic order. Its competing phases and elements may have used any of our builds. Put on one zero, their energies agreed within 0.13 meV per atom in nine of ten, but about one magnetic run in fifty ended in another state."}, "notes": ["The moments are spins alone, and a site's is that within a sphere whose radius is about 0.4 of its atom's shortest bond.", "A label such as Y1 counts that element's sites, in the structure's order.", "Moments that are too large can reverse the polarisation's sign, as they do in iron.", "r²SCAN puts the magnetic metals Cr, Fe and Co too low in energy beside many of their compounds, so one that has been made can seem unstable, most of all where that element is among its competing phases.", "In our tests r²SCAN made most magnetic metals' net moments too large, a few by over half. A weak moment can be several times too large, and even a large one may not be real."], "caution": "Some of these results are doubtful; see the notes after them.", "values": {"magnetic_order": "ferromagnetic", "kind_of_order_is_decided_in_this_method": true, "net_moment_μB_per_formula_unit": 9.85, "magnetisation_T": 0.64, "site_moments_μB": {"Y1": -0.28, "Y2": -0.33, "Y3": -0.29, "Mg": -0.1, "Co1": 1.72, "Co2": 1.53, "Co3": 1.57, "Co4": 1.69}, "spin_polarisation_at_fermi_level_percent": -52, "list_of_orders": [{"order": "parallel spins", "energy_meV_per_magnetic_atom": 0}, {"order": "spins opposed in none of the Co1–Co3 pairs at 2.44 Å, none of the Co4–Co4 pairs at 2.51 Å, none of the Co2–Co3 pairs at 2.52 Å, none of the Co1–Co4 pairs at 2.55 Å and all of the Co2–Co4 pairs at 2.57 Å", "energy_meV_per_magnetic_atom": 24}, {"order": "spins opposed in none of the Co1–Co3 pairs at 2.44 Å, none of the Co4–Co4 pairs at 2.51 Å, none of the Co2–Co3 pairs at 2.52 Å, all of the Co1–Co4 pairs at 2.55 Å and none of the Co2–Co4 pairs at 2.57 Å", "energy_meV_per_magnetic_atom": 34}, {"order": "spins opposed in all of the Co1–Co3 pairs at 2.44 Å, none of the Co4–Co4 pairs at 2.51 Å, none of the Co2–Co3 pairs at 2.52 Å, none of the Co1–Co4 pairs at 2.55 Å and none of the Co2–Co4 pairs at 2.57 Å", "energy_meV_per_magnetic_atom": 51}]}, "structure": {"cell": {"a": 5.026, "c": 24.683}, "sites": [["Y", "3a", 0, 0, 0], ["Y", "3a", 0, 0, 0.1285], ["Y", "3a", 0, 0, 0.5075], ["Mg", "3a", 0, 0, 0.629], ["Co", "3a", 0, 0, 0.3118], ["Co", "3a", 0, 0, 0.816], ["Co", "9b", 0.1624, 0.8376, 0.9004], ["Co", "9b", 0.167, 0.833, 0.3968]], "relaxed_in": "r²SCAN", "starting_structure": "a calculated one from the Alexandria database"}, "ground_state": {"method": "r²SCAN", "program": "dft", "energy_above_hull_meV_per_atom": 50}, "notes_on_the_results": {"notes": ["By their coarse meshes of k-points, the list's energies can be several meV off.", "The polarisation is averaged over about 0.1 eV, and is negative since it favours the minority spin.", "The opposed moments on Y are too small to count in the order's name, and over 0.5 μB they would make it ferrimagnetic.", "This is the lowest state found from 20 collinear starts. The list's distances and energies, per Co, are from rougher runs with fewer k-points, on the structure relaxed from parallel spins. With the two compared states relaxed and with the full k-points, the best other state of short period (spins opposed in none of the Co1–Co3 pairs at 2.44 Å, none of Co4–Co4 at 2.51 Å, none of Co2–Co3 at 2.52 Å, all of Co1–Co4 at 2.55 Å and all of Co2–Co4 at 2.57 Å) lies 40 meV per Co higher. An order that turns over less often, as with two layers up and two down, or unevenly, as with one spin in four, lies closer to parallel spins, at +18.4 meV per Co with the full k-points, but isn't counted as the best other state. At least one more order whose period is longer than the shortest in its direction lies closer too, and isn't counted either. The list leaves out further states, from +48 up."]}}